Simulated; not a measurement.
{"formula": "Ag14InSb", "space_group": "Amm2", "property": "plasma frequency and Fermi velocity", "method": {"name": "r²SCAN", "program": "The DFT code and BoltzTraP2 26.3.1", "known_error": "In our tests on 28 metals, its plasma frequencies missed the measured ones by 13% in the median and were mostly too high, most of all in the magnets Fe and FeSn, at 1.7 and 2.6 times the measured."}, "notes": ["BoltzTraP2 interpolated the bands from 2213 irreducible k-points. The sums over the Fermi surface are at 300 K, without spin–orbit coupling. The plasma frequency is Drude's, unscreened. All electrons are taken to have one mean free path λ, which isn't calculated. Correlations that make electrons heavier are left out."], "structure": {"cell": {"a": 9.574, "b": 6.015, "c": 10.105}, "sites": [["Ag", "2a", 0, 0, 0], ["Ag", "2a", 0, 0, 0.4993], ["Ag", "4c", 0.2439, 0, 0.1684], ["Ag", "4c", 0.2457, 0, 0.6691], ["Ag", "4d", 0, 0.2495, 0.7483], ["Ag", "4e", 0.5, 0.2489, 0.0862], ["Ag", "8f", 0.2413, 0.247, 0.9215], ["In", "2b", 0.5, 0, 0.8356], ["Sb", "2b", 0.5, 0, 0.3381]], "relaxed_in": "r²SCAN", "starting_structure": "a calculated one from the Alexandria database"}, "values": {"plasma_frequency_eV": 5.32, "rms_fermi_velocity_1e5_m_per_s": 9.07, "resistivity_times_mean_free_path_1e-16_ohm_m2": 16.8, "lowest_plasma_frequency_eV": 4.97, "highest_plasma_frequency_eV": 5.64, "resistivity_times_mean_free_path_along_best_axis_1e-16_ohm_m2": 15.5, "resistivity_times_mean_free_path_along_worst_axis_1e-16_ohm_m2": 18.9}, "ground_state": {"method": "r²SCAN", "program": "dft", "energy_above_hull_meV_per_atom": 57, "magnetic_order": "none"}, "notes_on_the_results": {"notes": ["The plasma frequency is 5.64 eV along a, 5.33 along b and 4.97 along c, with a root mean square of 5.32. On their own k-mesh, these sums have 0.24 states per eV and atom at the Fermi level.", "The resistivity times λ is 15.5 × 10⁻¹⁶ Ω m² along a, 16.5 along b and 18.9 along c, with a harmonic mean of 16.8."]}, "run_times": {"this_property": ["r²SCAN single point with band energies, 14 runs (16 atoms, 180 k-points): from 23 s (bands at 55 k-points) to 3.5 min (bands at 320 k-points) on 16 vCPUs (Intel Xeon), summing to 26 min.", "BoltzTraP2, band interpolation and Boltzmann transport, 5 runs (16 atoms, 6 bands): from 5 s (55 irreducible k-points) to 37 s (2,213 irreducible k-points) on 4 vCPUs (AMD EPYC), summing to 70 s.", "Together these used 7.0 vCPU-hours."]}}